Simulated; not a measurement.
{"formula": "Sc4InGa3", "space_group": "Pmm2", "property": "relaxed structure and formation energy", "method": {"name": "r²SCAN", "program": "dft", "known_error": "On alloys and other crystals with few anions or none in our tests, it missed measured formation enthalpies by 0.05 eV per atom and volumes by 1.5% on average. Its competing phases and elements may have used any of our builds. Put on one zero, their energies agreed within 0.13 meV per atom in nine of ten, but about one magnetic run in fifty ended in another state."}, "notes": ["The hull is built from a list of measured and predicted phases of these elements, in the same method. Most of those were relaxed by a learned potential and then loosely by DFT, which in a few left the potential's cell as it was.", "In our tests the cohesive energies of 22 transition metals missed by 0.4 eV per atom on average, and a compound carries its elements' errors in proportion.", "The states at the Fermi level are averaged over about 0.1 eV.", "A label such as Sc1 counts that element's sites, in the structure's order.", "The formation energy is relative to hcp Sc (ferromagnetic in r²SCAN, unlike the real metal; the moments lower that metal by about 40 meV per Sc atom), tetragonal In and α-Ga.", "Our list of phases has no other structure of this formula, so none was compared."], "caution": "Some of these results are doubtful; see the notes after them.", "structure": {"cell": {"a": 4.102, "b": 3.949, "c": 10.366}, "sites": [["Sc", "1a", 0, 0, 0], ["Sc", "1b", 0, 0.5, 0.2637], ["Sc", "1c", 0.5, 0, 0.4835], ["Sc", "1d", 0.5, 0.5, 0.7734], ["In", "1a", 0, 0, 0.7111], ["Ga", "1b", 0, 0.5, 0.5359], ["Ga", "1c", 0.5, 0, 0.2083], ["Ga", "1d", 0.5, 0.5, 0.051]], "relaxed_in": "r²SCAN", "before_relaxation": {"source": "a calculated one from the Alexandria database", "space_group": "Pmm2", "cell": {"a": 3.678, "b": 4.192, "c": 10.798}, "sites": [["Sc", "1a", 0, 0, 0], ["Sc", "1b", 0, 0.5, 0.2866], ["Sc", "1c", 0.5, 0, 0.4823], ["Sc", "1d", 0.5, 0.5, 0.8024], ["In", "1a", 0, 0, 0.717], ["Ga", "1b", 0, 0.5, 0.5512], ["Ga", "1c", 0.5, 0, 0.219], ["Ga", "1d", 0.5, 0.5, 0.0656]]}}, "values": {"formation_energy_eV_per_atom": -0.599, "energy_above_hull_meV_per_atom": 53, "cohesive_energy_eV_per_atom": 3.98, "band_gap_eV": 0.0, "states_at_fermi_level_per_eV_per_atom": 0.73, "unenhanced_sommerfeld_coefficient_mJ_per_K2_per_mol_of_atoms": 1.72, "density_g_per_cm3": 4.98, "volume_Å3_per_atom": 20.99, "magnetic_order": "ferromagnetic", "kind_of_order_is_decided_in_this_method": false, "net_moment_μB_per_formula_unit": 0.58, "dimensions_of_bonding": 3, "is_polar": true, "nearest_neighbours_Å": {"Ga–Ga": 2.56, "In–Ga": 2.68, "Sc–Ga": 2.82}, "neighbours": {"Sc1": "6 Ga (4 at 2.90 and 2 at 2.98 Å), 1 In at 3.00 Å and 6 Sc (2 at 3.37 and 4 at 3.69 Å)", "Sc2": "7 Ga (1 at 2.82, 4 at 2.90 and 2 at 3.01 Å) and 6 Sc (2 at 3.37 and 4 at 3.65 Å)", "Sc3": "5 Ga (1 at 2.85 and 4 at 2.90 Å), 2 In at 3.13 Å and 6 Sc (2 at 3.60 and 4 at 3.65 Å)", "Sc4": "3 Ga (1 at 2.88 and 2 at 3.20 Å), 4 In at 2.92 Å and 6 Sc (2 at 3.60 and 4 at 3.69 Å)", "In": "2 Ga at 2.68 Å and 7 Sc (4 at 2.92, 1 at 3.00 and 2 at 3.13 Å)", "Ga1": "2 In at 2.68 Å and 7 Sc (1 at 2.82, 4 at 2.90 and 2 at 3.20 Å)", "Ga2 and Ga3": "2 Ga at 2.56 Å (101° apart) and 7 Sc at 2.85 to 3.01 Å"}, "shortest_distances_of_other_pairs_Å": {"In–In": 3.95}, "lowest_mixture_of_other_formulas": [{"formula": "ScGa", "space_group": "Cmcm", "share_of_atoms": 0.75, "formation_energy_eV_per_atom": -0.683, "structure_is_from": "the Materials Project"}, {"formula": "ScIn", "space_group": "P4/mmm", "share_of_atoms": 0.25, "formation_energy_eV_per_atom": -0.556, "structure_is_from": "the Materials Project"}], "energy_above_that_mixture_meV_per_atom": 53}, "notes_on_the_results": {"notes": ["DFT reaches this structure both by itself and after a learned potential has taken the relaxation's first steps. No distortion of lower symmetry was looked for, except any that an order of spins or orbitals brings, so the crystal may be unstable against one.", "The magnetic order is undecided, since the lowest states are too close to rank with confidence. DFT often gives a metal weak moments that the real one lacks, so this one's may not be real."]}, "run_times": {"relaxation_and_ground_state": ["The learned potential PET-MAD, first guess at the structure, which DFT may not use (8 atoms): 14 s on 4 vCPUs (AMD EPYC).", "r²SCAN single point, 13 runs (8 atoms): from 19 s (196 k-points, light settings) to 79 s (196 k-points, spin-polarised, light settings) on 4 vCPUs (Intel Xeon), summing to 9.6 min.", "r²SCAN single point (8 atoms, 528 k-points, spin-polarised): 50 s on 16 vCPUs (Intel Xeon).", "r²SCAN relaxation, 4 runs (8 atoms): from 8 s (100 k-points, spin-polarised, 2 steps) to 42 s (100 k-points, spin-polarised, 9 steps) on 16 vCPUs, summing to 1.8 min.", "r²SCAN single point with band energies (8 atoms, 528 k-points, bands at 249 k-points, spin-polarised): 1.8 min on 16 vCPUs (Intel Xeon).", "Together these used 1.8 vCPU-hours."]}}